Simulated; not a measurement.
{"formula": "Sr3Pd2Zn3", "space_group": "Cmcm", "property": "orbital make-up of the electronic states", "method": {"name": "r²SCAN, with Löwdin's projections of the states", "program": "our DFT code", "known_error": "In our tests on 61 crystals, our DFT code and VASP agreed within 0.05 eV on a centre and 1 point on a share nine times in ten, but another choice of orbitals often changes a share by 10 to 60% of itself, and typically moves a centre by 0.1 eV, or by 0.3 for an early metal's d and 0.7 for a metal's p."}, "notes": ["Our DFT code projects the states on free atoms' orbitals, made orthogonal by Löwdin's method, and our own script averages over energy, so counts and shares are approximate.", "A shell's centre is the mean energy of the middle 80% of its filled states, over all its element's atoms, and its marks are the means around their 10% and 90% points. Its count includes its share of the bonds, so a formally empty shell has one too.", "In our tests against measurement (in arXiv:1505.05245 and arXiv:2007.11150), r²SCAN put the d states of Zn and Cd 1.6 to 3.2 eV too high.", "Energies are from the Fermi level, and states are counted down to −12 eV, or −17 for Zn 3d. A shell may have gaps between its marks, so its centre is a mean and needn't be a level. Weight in a distant band can pull a mark far out, and the centre too.", "Densities of states are of both spins, and are converged to about 5%, except beside narrow peaks and in dips. Those at the Fermi level are averaged over about 0.1 eV, so beside a steep edge they take in its tail.", "The empty d shell of Sr is projected on for the shares, and not for the counts.", "The d shell of Sr is wide enough to take in part of the neighbours' states, so its weight at the Fermi level can be too high."], "caution": "Some of these results are doubtful; see the notes after them.", "values": {"filled_shells": {"Pd 4d": {"electrons_per_atom": 9.7, "centre_eV": -3.03, "lower_mark_eV": -4.0, "upper_mark_eV": -2.3}, "Zn 3d": {"electrons_per_atom": 10.0, "centre_eV": -7.35, "lower_mark_eV": -7.4, "upper_mark_eV": -7.2}}, "states_at_the_fermi_level_per_eV_per_atom": 0.5, "mean_states_per_eV_per_atom_in_ranges_from_the_fermi_level": {"−1.5 to 0 eV": 0.38, "−0.3 to 0 eV": 0.44, "0 to 0.3 eV": 0.53, "0 to 1.5 eV": 0.64}, "shares_at_the_fermi_level_percent": {"Sr 4d": 48, "Pd 4d": 6, "the rest": 46}, "states_at_the_fermi_level_per_eV_per_atom_of_its_element": {"Sr 4d": 0.64, "Pd 4d": 0.12, "Zn 3d": 0.006}}, "structure": {"cell": {"a": 4.411, "b": 11.338, "c": 15.93}, "sites": [["Sr", "4c", 0, 0.1383, 0.25], ["Sr", "8f", 0, 0.4292, 0.1041], ["Pd", "8f", 0, 0.2789, 0.6072], ["Zn", "4c", 0, 0.835, 0.25], ["Zn", "8f", 0, 0.1587, 0.0358]], "relaxed_in": "r²SCAN", "starting_structure": "a guess, made by putting other elements into a known structure and scaling its cell"}, "ground_state": {"method": "r²SCAN", "program": "our DFT code", "energy_above_hull_meV_per_atom": 3, "magnetic_order": "none"}, "notes_on_the_results": {"notes": ["Within 1.5 eV of the Fermi level the density of states, per eV and atom and averaged over about 0.1 eV, is highest (0.85) at +1.00 eV. Within 1.5 eV of the Fermi level it is lowest (0.22) at the lower end of that range.", "The rest of the states lies in shells that aren't named, such as most elements' outer s, or in no orbital, as between the atoms. At the Fermi level it is so large that the named shells are a poor description. Most metals' empty p shells aren't projected on, so their neighbours' counts and shares take in part of that weight."]}, "run_times": {"this_property": ["Our DFT code, r²SCAN single point with density of states, 2 runs (16 atoms, 243 k-points, 1,280-point k-mesh for the density of states): 1.9 to 2.8 min each on 16 vCPUs (Intel Xeon).", "Of these, the runs added for the analysis of the shells (methods run: r²SCAN) used 30 vCPU-minutes.", "Of these, the runs added for the analysis of the Fermi level (methods run: r²SCAN) used 44 vCPU-minutes.", "A calculation may also rest on runs that weren't added for it."]}}